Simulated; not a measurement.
{"formula": "La2In5Bi5", "space_group": "C2/m", "property": "Bader charges", "method": {"name": "r²SCAN+rVV10, with Bader's analysis of the density", "program": "our DFT code", "known_error": "In our tests on over 100 crystals, our DFT code's and VASP's mean charges of an element differed by 0.01 e in the median, and by about 0.3 e at most, in perchlorates, where our DFT code's match a calculation with all the electrons."}, "notes": ["Sites are numbered by element in the order of the structure's list, and are given only where an element's atoms differ by 0.05 e or more.", "A Bader charge is not an oxidation state: in a salt it's usually smaller, and in an alloy it also counts how the atoms share the space.", "Our own script averages the atoms' charges, and gives any maximum of the density on a bond between two like atoms of a non-metal or metalloid to those atoms.", "Electrons between the atoms, as in an electride, count as an atom's unless the density has a maximum there.", "The values leave out spin–orbit coupling."], "values": {"mean_charges_e": {"La": 1.39, "In": -0.01, "Bi": -0.55}, "charges_of_unlike_sites_e": {"In1": 0.12, "In2": 0.08, "In3": -0.16, "Bi1": -0.82, "Bi2": -0.35, "Bi3": -0.61}, "mean_basin_volumes_Å3": {"La": 24.8, "In": 27.1, "Bi": 35.9}}, "structure": {"cell": {"a": 17.535, "b": 4.844, "c": 10.585, "beta": 125.76}, "sites": [["La", "4i", 0.1458, 0, 0.5348], ["In", "2a", 0, 0, 0], ["In", "4i", 0.0806, 0, 0.8036], ["In", "4i", 0.2028, 0, 0.2467], ["Bi", "2d", 0, 0.5, 0.5], ["Bi", "4i", 0.2905, 0, 0.9379], ["Bi", "4i", 0.4109, 0, 0.7309]], "relaxed_in": "r²SCAN+rVV10", "starting_structure": "a calculated one from the Alexandria database"}, "ground_state": {"method": "r²SCAN+rVV10", "program": "our DFT code", "energy_above_hull_meV_per_atom": 97, "magnetic_order": "none"}, "run_times": {"this_property": ["Our DFT code, r²SCAN+rVV10 single point with Bader charges (12 atoms, 240 k-points): 27 s on 16 vCPUs (Intel Xeon)."]}}